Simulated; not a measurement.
{"formula": "Ca4V2O9", "space_group": "P-3c1", "property": "relaxed structure and formation energy", "method": {"name": "r²SCAN", "program": "dft", "known_error": "On oxides and halides in our tests, it missed measured formation enthalpies by 0.07 eV per atom and volumes by 1% on average. Its competing phases and elements may have used one too. Put on one zero, their energies agreed within 0.13 meV per atom in nine of ten, but about one magnetic run in fifty ended in another state."}, "notes": ["A learned potential took the relaxation's first steps, and DFT finished it. No distortion of lower symmetry was looked for, except any that an order of spins or orbitals brings, so the crystal may be unstable against one.", "The hull is built from a list of measured and predicted phases of these elements, in the same method. Most of those were relaxed by a learned potential and then loosely by DFT, which in a few left the potential's cell as it was.", "In our tests the cohesive energies of 22 transition metals missed by 0.4 eV per atom on average, and a compound carries its elements' errors in proportion.", "A label such as Ca1 counts that element's sites, in the structure's order.", "The formation energy is relative to fcc Ca, bcc V and O₂ molecules.", "Our list of phases has no other structure of this formula, so none was compared.", "In our tests on thirteen oxides of pentavalent V, the gap in r²SCAN was from 13% narrower than the measured one to 30% wider, and more often wider."], "caution": "Some of these results are doubtful; see the notes after them.", "structure": {"cell": {"a": 5.496, "c": 14.283}, "sites": [["Ca", "4d", "1/3", "2/3", 0.0305], ["Ca", "4d", "1/3", "2/3", 0.3034], ["V", "4c", 0, 0, 0.1477], ["O", "6f", 0.2563, 0, 0.25], ["O", "12g", 0.0434, 0.3079, 0.9093]], "relaxed_in": "r²SCAN", "before_relaxation": {"source": "a guess, made by putting other elements into a known structure and scaling its cell", "space_group": "P-3c1", "cell": {"a": 5.545, "c": 14.504}, "sites": [["Ca", "4d", "1/3", "2/3", 0.0244], ["Ca", "4d", "1/3", "2/3", 0.3051], ["V", "4c", 0, 0, 0.1463], ["O", "6f", 0.2611, 0, 0.25], ["O", "12g", 0.0407, 0.3235, 0.9112]]}}, "values": {"formation_energy_eV_per_atom": -2.979, "energy_above_hull_meV_per_atom": 125, "cohesive_energy_eV_per_atom": 5.86, "band_gap_eV": 2.36, "gap_is_direct": false, "least_direct_gap_eV": 2.41, "density_g_per_cm3": 3.61, "volume_Å3_per_atom": 12.45, "magnetic_order": "none", "dimensions_of_bonding": 3, "is_polar": false, "nearest_neighbours_Å": {"V–O": 1.78, "Ca–O": 2.21}, "neighbours": {"Ca1": "6 O (3 at 2.31 and 3 at 2.51 Å) [CaO₆ octahedron, angles 78 to 107°]", "Ca2": "6 O (3 at 2.21 and 3 at 2.36 Å)", "V": "6 O (3 at 1.78 and 3 at 2.03 Å) [VO₆ octahedron, uneven bonds, angles 74 to 101°]", "O1": "2 V at 2.03 Å and 2 Ca at 2.21 Å", "O2": "1 V at 1.78 Å and 3 Ca (1 at 2.31, 1 at 2.36 and 1 at 2.51 Å)"}, "shortest_distances_of_other_pairs_Å": {"V–V": 2.92, "Ca–Ca": 3.24, "Ca–V": 3.25}, "lowest_mixture_of_other_formulas": [{"formula": "Ca10V6O25", "space_group": "P-6", "share_of_atoms": 0.911, "formation_energy_eV_per_atom": -3.093, "structure_is_from": "the Materials Project"}, {"formula": "CaO", "space_group": "Fm-3m", "share_of_atoms": 0.089, "formation_energy_eV_per_atom": -3.219, "structure_is_from": "the Materials Project"}], "energy_above_that_mixture_meV_per_atom": 125}, "notes_on_the_results": {"notes": ["In a separate calculation of its elastic constants at 0 K, a strain lowered the structure's energy, so it came out mechanically unstable. These values are for it undistorted.", "No moments survive from a start with parallel spins.", "The band gap is indirect, from Γ to M. The least direct gap lies at M."]}, "run_times": {"relaxation_and_ground_state": ["The learned potential PET-OMat, first guess at the structure, which DFT may not use (30 atoms): 8 s on 4 vCPUs (Intel Xeon).", "r²SCAN single point (30 atoms, 36 k-points, spin-polarised): 23 s on 4 vCPUs (AMD EPYC).", "r²SCAN single point (30 atoms, 144 k-points): 9 s on 16 vCPUs (AMD EPYC).", "r²SCAN relaxation (30 atoms, 36 k-points, 6 steps): 9 s on 16 vCPUs (AMD EPYC).", "r²SCAN single point with band energies, 2 runs (30 atoms, 36 k-points): 7 s (bands at 21 k-points) and 10 s (bands at 33 k-points) on 16 vCPUs (AMD EPYC).", "r²SCAN single point with band energies (30 atoms, 36 k-points, bands at 12 k-points): 14 s on 4 vCPUs (AMD EPYC).", "Together these used 12 vCPU-minutes."]}}